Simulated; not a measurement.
{"formula": "CaMg14CrO16", "space_group": "Pmmm", "property": "effective masses", "method": {"name": "r²SCAN+U without spin–orbit coupling or phonons, as the bare bands' conductivity masses, averaged over each edge's carriers at 300 K", "program": "The DFT code and BoltzTraP2 26.3.1"}, "notes": ["A carrier's mass is the harmonic mean over directions.", "The distance to the next band is the least at one k-point, among the states within 0.1 eV of the edge.", "A density-of-states mass is that of one band with both spins which would hold as many carriers.", "The moments are held in their order, which a real crystal may have lost at 300 K. Another order, even of nearly the same energy, can halve or double a heavy mass.", "Values are capped at 50 mₑ. A heavier mass is only rough, and the interpolation's noise can make it far too light.", "The calculated cell is nearly 16 copies of a smaller one. That folds the bands, so the next band can be the same one, brought from another wavevector.", "These masses can depend strongly on the U, and with the same U two codes differed by a quarter in one of our tests. Real carriers in such a crystal may hop as small polarons, which are left out.", "The remaining notes are on the crystal's structure and ground state.", "In our tests on oxides, the gap in r²SCAN with a U missed measured ones by 0.5 eV on average, and was about as often too wide as too narrow.", "r²SCAN+U can choose the wrong magnetic order, or give one to a crystal that really has none.", "With a U, an order of the d orbitals can distort a crystal far more than it really does."], "caution": "Some of these results are doubtful; see the notes after them.", "values": {"electron_mass_mₑ": 2.3, "electron_masses_by_direction_mₑ": {"along a": 1.0, "along c": 4.0, "along b": 15}, "electron_density_of_states_mass_mₑ": 1.6, "effective_density_of_conduction_states_at_300_K_per_cm3": 5.3e+19, "distance_to_the_next_conduction_band_of_its_spin_eV": 0.37, "distance_to_the_conduction_bottom_of_the_other_spin_eV": 0.43, "hole_mass_mₑ": 6.1, "hole_masses_by_direction_mₑ": {"along a": 2.1, "along c": 50, "along b": "over 50"}, "hole_density_of_states_mass_mₑ": 5.2, "effective_density_of_valence_states_at_300_K_per_cm3": 3e+20, "distance_to_the_next_valence_band_of_its_spin_eV": 1.54, "distance_to_the_valence_top_of_the_other_spin_eV": "over 3"}, "structure": {"cell": {"a": 4.281, "b": 8.461, "c": 8.582}, "sites": [["Ca", "1a", 0, 0, 0], ["Mg", "1c", 0, 0, 0.5], ["Mg", "1e", 0, 0.5, 0], ["Mg", "2o", 0.5, 0.2557, 0], ["Mg", "2p", 0.5, 0.2513, 0.5], ["Mg", "2s", 0.5, 0, 0.2561], ["Mg", "2t", 0.5, 0.5, 0.2474], ["Mg", "4u", 0, 0.2545, 0.251], ["Cr", "1g", 0, 0.5, 0.5], ["O", "1b", 0.5, 0, 0], ["O", "1d", 0.5, 0, 0.5], ["O", "1f", 0.5, 0.5, 0], ["O", "1h", 0.5, 0.5, 0.5], ["O", "2m", 0, 0.2619, 0], ["O", "2n", 0, 0.2541, 0.5], ["O", "2q", 0, 0, 0.2645], ["O", "2r", 0, 0.5, 0.2392], ["O", "4v", 0.5, 0.2501, 0.2509]], "relaxed_in": "r²SCAN+U (U = 1 eV on Cr)", "starting_structure": "a calculated one from the Materials Project"}, "ground_state": {"method": "r²SCAN+U", "program": "dft", "energy_above_hull_meV_per_atom": 74, "magnetic_order": "ferromagnetic", "kind_of_order_is_decided_in_this_method": false}, "notes_on_the_results": {"notes": ["Holes: 2.14 mₑ along a, 49.5 along c and 3200 along b, with a harmonic mean of 6.14. Their density-of-states mass, that of one band with both spins which would hold as many carriers as all their valleys do, is 5.23 mₑ. At the edge's own wavevector, the next band of its spin lies 1.55 eV lower. Among the states within 0.1 eV of the edge, that vertical distance falls to about 1.54 eV. The other spin's edge lies about 4.01 eV lower.", "The gap of these bands, 0.77 eV, is well under HSE06's, 2.10, but HSE06 can overstate the gaps of such compounds, so either may be the nearer.", "The remaining notes are on the crystal's structure and ground state.", "The crystal's relaxation began in space group P4/mmm with 32 atoms in the primitive cell, and didn't keep that symmetry.", "The lowest calculated mixture of competing phases rests on the fitted energy of Cr, with which that metal's compounds are usually off by 0.1 eV for each of its atoms, and seldom by over 0.3. Alloys and other metal-rich compounds of Cr are left out in r²SCAN+U, and one of them might lower the mixture.", "The magnetic order is undecided, since the lowest states are too close to rank with confidence.", "The gap depends on the order: in r²SCAN+U and on the same k-points, another state, with opposed spins and no net moment, has a gap that is 0.07 eV wider."], "on_the_method": {"known_error": "We have no test on magnets or on bands as narrow as its holes', whose masses depend strongly on the functional and the U, and whose real carriers often hop as small polarons."}}, "run_times": {"this_property": ["r²SCAN+U single point with band energies, 5 runs (32 atoms, 160 k-points, spin-polarised): from 19 s (bands at 39 k-points) to 75 s (bands at 215 k-points) on 16 vCPUs, summing to 4.8 min.", "BoltzTraP2, band interpolation and Boltzmann transport (32 atoms, 4 bands, 273 irreducible k-points): 3 s on 4 vCPUs (AMD EPYC).", "Together these used 78 vCPU-minutes."]}}